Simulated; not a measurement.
{"formula": "NpNBr", "space_group": "R-3m", "property": "effective masses", "method": {"name": "r²SCAN+rVV10 without spin–orbit coupling or phonons, as the bare bands' conductivity masses, averaged over each edge's carriers at 300 K", "program": "The DFT code and BoltzTraP2 26.3.1", "known_error": "We have no test on magnets or on f bands, whose masses depend strongly on the functional."}, "notes": ["A carrier's mass is the harmonic mean over directions.", "The distance to the next band is the least at one k-point, among the states within 0.1 eV of the edge.", "The masses are averaged over magnetic domains.", "The moments are held in their order, which a real crystal may have lost at 300 K. Another order, even of nearly the same energy, can halve or double a heavy mass.", "Values are capped at 50 mₑ. A heavier mass is only rough, and the interpolation's noise can make it far too light.", "In reality an actinide's 5f bands are much changed by spin–orbit coupling and by correlation, which are left out, so the figures for any edge that is made of them are only a rough guide.", "The remaining notes are on the crystal's structure and ground state.", "A partly filled 5f shell has several states in r²SCAN, and a calculation can end in one that is up to 0.1 eV per atom above the lowest, with another gap and another ranking of the magnetic orders.", "The ground state's moments on neptunium are the spins alone, without the orbital moments that spin–orbit coupling brings. The real moments on neptunium, and their order, may be quite different, or they may vanish.", "r²SCAN puts the filled 5f levels of neptunium too high and the empty ones too low, so the real gap may be much wider than r²SCAN's, as it was by 1.5 to 2 eV in our tests of three dioxides.", "The ground state's two gaps alone don't show whether spin–orbit coupling has inverted the bands.", "r²SCAN+rVV10 can choose the wrong magnetic order, or give one to a crystal that really has none."], "caution": "Some of these results are doubtful; see the notes after them.", "values": {"electron_mass_mₑ": 1.2, "electron_masses_by_direction_mₑ": {"in the ab plane": 0.82, "along c": "over 50"}, "electron_density_of_states_mass_mₑ": 1.8, "effective_density_of_conduction_states_at_300_K_per_cm3": 6e+19, "distance_to_the_next_conduction_band_of_its_spin_eV": 0.02, "hole_mass_mₑ": 1.9, "hole_masses_by_direction_mₑ": {"in the ab plane": 1.3, "along c": "over 50"}, "hole_density_of_states_mass_mₑ": 4.7, "effective_density_of_valence_states_at_300_K_per_cm3": 2.5e+20, "distance_to_the_next_valence_band_of_its_spin_eV": 0.0}, "structure": {"cell": {"a": 3.854, "c": 29.952}, "sites": [["Np", "6c", 0, 0, 0.1195], ["N", "6c", 0, 0, 0.1954], ["Br", "6c", 0, 0, 0.3852]], "relaxed_in": "r²SCAN+rVV10", "starting_structure": "a calculated one from the Alexandria database"}, "ground_state": {"method": "r²SCAN+rVV10", "program": "dft", "energy_above_hull_meV_per_atom": 48, "magnetic_order": "antiferromagnetic"}, "notes_on_the_results": {"notes": ["Electrons: 0.82 mₑ in the ab plane and 24000 along c, with a harmonic mean of 1.24. Their density-of-states mass, with all bands and valleys, is 1.79 mₑ. At the edge's own wavevector, the next band of its spin lies 0.02 eV higher. Among the states within 0.1 eV of the edge, that vertical distance is no smaller.", "Holes: 1.27 mₑ in the ab plane and 2600 along c, with a harmonic mean of 1.91. Their density-of-states mass, with all bands and valleys, is 4.67 mₑ. Two bands of one spin meet at the edge, to within 5 meV.", "HSE06 puts a band edge in another valley, so the masses may differ from these.", "The gap of these bands, 0.30 eV, is well under HSE06's, 1.80, so their edges may be other states than the real ones, or have other shapes.", "The magnetic cell is twice as large as the crystal's primitive cell. That folds the bands, so the next band can be the same one, brought from another wavevector.", "The remaining notes are on the crystal's structure and ground state.", "The crystal lies 48 meV per atom above another structure of this formula, one built by analogy with a form of UNBr, in space group P4/nmm.", "A distortion to a lower symmetry strains the crystal by up to 1.3% and shifts atoms by up to 0.05 Å, which is averaged out in the structure that is given."]}, "run_times": {"this_property": ["r²SCAN+rVV10 single point with band energies, 6 runs (12 atoms, 392 k-points, spin-polarised): from 1.9 min (bands at 216 k-points) to 5.2 min (bands at 1 k-point) on 16 vCPUs, summing to 26 min.", "BoltzTraP2, band interpolation and Boltzmann transport (12 atoms, 12 bands, 485 irreducible k-points): 9 s on 4 vCPUs (Intel Xeon).", "Together these used 7.1 vCPU-hours."]}}